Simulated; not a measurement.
{"property": "core-level binding energies and their shifts (XPS)", "surface": "amorphous Si₃N₄ with 4.3 NH₂ and 4.3 NH per nm²", "species": "Ru(EtCp)2 (bis(ethylcyclopentadienyl)ruthenium), adsorbed whole. No atom of it is within bonding distance of the surface, and it has no ordinary hydrogen bond.", "structure_from": "r²SCAN+rVV10 in our DFT code relaxed it, after a search with a learned potential. It's the lowest structure found in which the adsorbate stays whole, and its reactions, which may lead lower, weren't searched for. In that functional it lies at -0.92 eV from the clean slab and the free adsorbate.", "series": ["Core levels after adsorption of compounds of Ru on amorphous Si₃N₄ with 4.3 NH₂ and 4.3 NH per nm², changing the ligands"], "slab": "The slab was cut from a glass that learned NEP potentials quenched from the melt, and that r²SCAN+rVV10 relaxed to zero stress. Its lower part is held, and the cut bonds there are capped with H. The learned PET-MAD-S 1.6 annealed both the glass and the slab's top, and r²SCAN+rVV10 then chose among several forms. Here its cell has 31 Si, 46 N, 46 H, Ru and 14 C in all, on 1.16 nm², which makes 0.86 of the added species per nm². This is one patch of 1.2 nm² of one glass, whose sites differ from each other and from other patches'. Its top has tetrahedra that share an edge, which may be unusually reactive. The clean face is metastable, as a rearranged form of a slab of 105 atoms lies about 2.9 eV lower in r²SCAN+rVV10.", "definition": "A binding energy is the energy that takes one electron out of that atom's core shell, with the other electrons relaxed and the nuclei held, as in the main line of an X-ray photoelectron spectrum (XPS). It counts from the clean face's vacuum level, with the substrate's own lines held where they are on the clean face, as spectra are aligned in practice. A measured spectrum counts from the sample's Fermi level, and so lies several eV lower, so it's the distances between the lines here, the substrate's included, that compare with one. A shift is this line less the other, so that a positive one is a higher binding energy. Its initial-state part is the change in the depth of the shell's Kohn–Sham level without a hole, and its final-state part is the rest, which is negative where the hole is better screened. Satellites, multiplets and vibrations are left out.", "method": "Plane-wave PAW DFT in VASP 6.6.1, in r²SCAN, HSE06 and PBEsol, all on that one structure, with a cutoff of 450 eV, real-space projectors, Gaussian smearing of 0.05 eV, the Γ point, and the Coulomb kernel cut off across the vacuum. The PAW files are Si_GW, N_GW, H, Ru and C. Each energy is the difference of two self-consistent total energies, with and without the hole (ΔSCF). The hole is spherical and has no spin, and the rest of the core is frozen. The runs have no spin. The electron leaves the slab. Our own classical correction turns the thin slab, with a hole in every cell, into a thick solid with one hole. It treats the hole as a charge in a layered dielectric (after Komsa and Pasquarello, Phys. Rev. Lett. 110, 095505, 2013), whose permittivity is the slab's own answer to a field in r²SCAN. With a hole the bands' fillings are held, with few or no empty bands, so VASP's warnings of too few bands and of their order are expected. The energy is minimised until a step gains under 3 meV, or for at most 16 steps (twice, if those still gain over 30), in PBEsol from the ground state's orbitals, and then in each other functional from the last one's. That aims at the state which grows out of the ground state, though where the hole pulls an empty level down, electrons can drift into it. Charges are Bader's, from critic2, and count the hole's own. They're only a rough guide to a shift, since a hole makes its atom's basin swell, and the border between two atoms of one element moves easily. So a species' gain of Bader electrons overstates what the hole draws from the slab, most of all where its atom is bonded to the surface. A bond here is a distance within about 0.4 Å of the sum of two covalent radii.", "scale": "The calculation gives only differences, so each functional is made to match one measured line of each element, which no shift depends on: Ru 3d5/2 at 280 eV from the Fermi level in ruthenium (as given by the X-Ray Data Booklet), with HSE06 made to match r²SCAN on RuCp2 gas instead; C 1s at 290.84 eV in CH4 gas (as given by Wang and Chong, 2025); N 1s at 405.52 eV in NH3 gas (as given by Jana and Herbert, 2023); Si 2p3/2 at 107.1 eV in SiH4 gas (our estimate from the 107.3 eV that Ozaki et al., 2016 give for Si 2p, which we take for the doublet's centre). ", "known_errors": "Our lab check was on OH, water and small molecules on oxides, half of them on TiO₂. r²SCAN missed 14 measured shifts between two lines of one element in one sample by 0.30 eV on average, or 11% of their mean size (HSE06 by 0.31 eV and PBEsol by 0.29 eV), and by 1.1 at most, and had the right sign in 14 of the 14 of 0.2 eV or more. It missed 4 distances between lines of unlike elements by 0.34 eV on average, or 0.16% (HSE06 by 0.26 eV and PBEsol by 0.53 eV), and by 0.5 at most. That met our own marks. It had no case like this one, with such a species on this sort of substrate, so these values' errors may be larger. A transition metal's own line in a compound is less sure: r²SCAN missed 6 measured shifts of Ti, Cr, Fe and Co between gases by 0.45 eV on average, or 18% (HSE06 by 0.30 eV). The scale of Ru is set in a metallic crystal, and carries over to other materials less well. On such scales r²SCAN's binding energies of gases were off from measurements by -0.1 to +0.1 eV for Sn, -1.2 to -0.3 eV for Ti, -1.1 to -0.3 eV for Cr, +0.3 to +0.4 eV for Fe and +0.2 to +0.9 eV for Co (at most 0.3%), and no other element was tested. A distance between such a line and another element's has that error too, and shifts between like compounds should be surer. On the molecules by which we chose the PAW files, r²SCAN's shifts differed on average from those of all-electron PySCF, whose whole core relaxes, by 0.34 eV for Ru (5%; 3 molecules; 0.07 eV in the final-state part alone), 0.05 eV for C (1%; 10 molecules; 0.03 eV in the final-state part alone), 0.04 eV for N (1%; 8 molecules; 0.02 eV in the final-state part alone) and 0.18 eV for Si (7%; 6 molecules; 0.11 eV in the final-state part alone). In tests on a few insulators and semiconductors, a line moved by 0.03 eV on average and 0.16 at most with the holes twice as far apart, at the same coverage (21 holes, in PBEsol); by 0.03 eV on average and 0.10 at most with a thicker slab (9 holes, in PBEsol); by 0.01 eV on average and 0.08 at most with a finer k-mesh (15 holes, in PBEsol); by 0.03 eV on average and 0.13 at most with a cutoff of 600 eV and exact projectors (9 holes, in r²SCAN). Between our thin slabs of one compound, the distance of the substrate's own lines from each other varies by up to about 0.4 eV (0.7 in SrTiO₃). No shift of a surface species from a free molecule was checked against measurements, and such a one also has the error of the face's vacuum level. The lines are for this coverage, and include the field of the species in the other cells. In three PBEsol tests outside metals, a quarter of the coverage moved a line by 0.14 to 0.37 eV, or 14 to 27% of the species' change to the vacuum level. A line also depends on its structure: bonds 0.02 Å shorter moved one molecule's Hf 4f by 0.22 eV.", "substrate": {"about": "Its own lines are of a hole on one atom near the clean slab's middle, which is only 5 Å under its outermost atoms, moved by their initial-state shifts to the mean of that element's atoms there.", "binding_energy_eV": {"Si 2p3/2": {"r²SCAN": 105.23, "HSE06": 105.27, "PBEsol": 105.11}, "N 1s": {"r²SCAN": 401.02, "HSE06": 401.07, "PBEsol": 401.17}}, "standard_deviation_of_those_atoms'_levels_in_r²SCAN_eV": {"Si": 0.29, "N": 0.36}, "electronic_permittivity_in_the_slab's_middle_in_r²SCAN": 4.1, "change_of_the_vacuum_level_from_the_clean_face's_in_r²SCAN_eV": 0.09}, "lines": [{"line": "Ru 3d5/2", "atom": "Ru1", "which_is": "Ru in Ru(EtCp)2 (which has no bond to the surface), bonded to 10 C", "atoms_like_it_with_itself": 1, "bond_lengths_ang": {"C": "2.17 to 2.21"}, "height_over_the_clean_face's_outermost_heavy_atom_ang": 2.6, "binding_energy_eV": {"r²SCAN": 284.61, "HSE06": 284.61, "PBEsol": 284.51}, "shifts": [{"from": "free Ru(EtCp)2's Ru bonded to 10 C", "eV": {"r²SCAN": -0.87, "HSE06": -0.87, "PBEsol": -0.91}, "initial-state_part_in_r²SCAN_eV": -0.07, "final-state_part_in_r²SCAN_eV": -0.8}], "in_r²SCAN": {"bader_charge_without_and_with_the_hole_e": [0.57, 0.35], "species'_gain_of_bader_electrons_with_the_hole": 0.07, "correction_for_the_hole's_images_already_included_eV": 3.0}}, {"line": "C 1s", "atom": "C2", "which_is": "C in Ru(EtCp)2 (which has no bond to the surface), bonded to H, 2 C and Ru", "atoms_like_it_with_itself": 8, "bond_lengths_ang": {"H": [1.08], "C": [1.43, 1.43], "Ru": [2.18]}, "height_over_the_clean_face's_outermost_heavy_atom_ang": 3.3, "binding_energy_eV": {"r²SCAN": 288.92, "HSE06": 289.0, "PBEsol": 289.01}, "shifts": [{"from": "free Ru(EtCp)2's C bonded to H, 2 C and Ru (the one at 289.77 eV in r²SCAN, 1.43, 1.43 and 2.18 Å from its heavy neighbours)", "eV": {"r²SCAN": -0.85, "HSE06": -0.85, "PBEsol": -0.89}, "initial-state_part_in_r²SCAN_eV": -0.1, "final-state_part_in_r²SCAN_eV": -0.75}], "in_r²SCAN": {"bader_charge_without_and_with_the_hole_e": [-0.23, -1.24], "species'_gain_of_bader_electrons_with_the_hole": 0.06, "range_of_the_like_atoms'_initial-state_shifts_from_this_one_eV": [-0.1, 0.09], "correction_for_the_hole's_images_already_included_eV": 3.03}}, {"line": "C 1s", "atom": "C3", "which_is": "C in Ru(EtCp)2 (which has no bond to the surface), bonded to 3 C and Ru", "atoms_like_it_with_itself": 2, "bond_lengths_ang": {"C": [1.43, 1.43, 1.5], "Ru": [2.19]}, "height_over_the_clean_face's_outermost_heavy_atom_ang": 2.3, "binding_energy_eV": {"r²SCAN": 288.99, "HSE06": 289.09, "PBEsol": 289.12}, "shifts": [{"from": "free Ru(EtCp)2's C bonded to 3 C and Ru", "eV": {"r²SCAN": -0.96, "HSE06": -0.97, "PBEsol": -1.0}, "initial-state_part_in_r²SCAN_eV": -0.19, "final-state_part_in_r²SCAN_eV": -0.77}], "in_r²SCAN": {"bader_charge_without_and_with_the_hole_e": [-0.06, -1.19], "species'_gain_of_bader_electrons_with_the_hole": 0.06, "range_of_the_like_atoms'_initial-state_shifts_from_this_one_eV": [0.0, 0.06], "correction_for_the_hole's_images_already_included_eV": 2.99}}, {"line": "C 1s", "atom": "C4", "which_is": "C in Ru(EtCp)2 (which has no bond to the surface), bonded to 2 H and 2 C", "atoms_like_it_with_itself": 1, "bond_lengths_ang": {"H": [1.1, 1.1], "C": [1.5, 1.52]}, "height_over_the_clean_face's_outermost_heavy_atom_ang": 1.5, "binding_energy_eV": {"r²SCAN": 288.99, "HSE06": 289.02, "PBEsol": 288.98}, "shifts": [{"from": "free Ru(EtCp)2's C bonded to 2 H and 2 C", "eV": {"r²SCAN": -1.44, "HSE06": -1.45, "PBEsol": -1.5}, "initial-state_part_in_r²SCAN_eV": -0.49, "final-state_part_in_r²SCAN_eV": -0.95}], "in_r²SCAN": {"bader_charge_without_and_with_the_hole_e": [0.02, -1.1], "species'_gain_of_bader_electrons_with_the_hole": 0.07, "correction_for_the_hole's_images_already_included_eV": 2.88}}, {"line": "C 1s", "atom": "C5", "which_is": "C in Ru(EtCp)2 (which has no bond to the surface), bonded to 2 H and 2 C", "atoms_like_it_with_itself": 1, "bond_lengths_ang": {"H": [1.09, 1.1], "C": [1.5, 1.52]}, "height_over_the_clean_face's_outermost_heavy_atom_ang": 2.4, "binding_energy_eV": {"r²SCAN": 289.54, "HSE06": 289.57, "PBEsol": 289.53}, "shifts": [{"from": "free Ru(EtCp)2's C bonded to 2 H and 2 C", "eV": {"r²SCAN": -0.89, "HSE06": -0.9, "PBEsol": -0.94}, "initial-state_part_in_r²SCAN_eV": -0.11, "final-state_part_in_r²SCAN_eV": -0.78}], "in_r²SCAN": {"bader_charge_without_and_with_the_hole_e": [0.1, -1.1], "species'_gain_of_bader_electrons_with_the_hole": 0.06, "correction_for_the_hole's_images_already_included_eV": 2.98}}, {"line": "C 1s", "atom": "C6", "which_is": "C in Ru(EtCp)2 (which has no bond to the surface), bonded to 3 H and C", "atoms_like_it_with_itself": 2, "bond_lengths_ang": {"H": [1.09, 1.09, 1.09], "C": [1.52]}, "height_over_the_clean_face's_outermost_heavy_atom_ang": 1.9, "binding_energy_eV": {"r²SCAN": 289.14, "HSE06": 289.15, "PBEsol": 289.11}, "shifts": [{"from": "free Ru(EtCp)2's C bonded to 3 H and C", "eV": {"r²SCAN": -1.13, "HSE06": -1.14, "PBEsol": -1.17}, "initial-state_part_in_r²SCAN_eV": -0.25, "final-state_part_in_r²SCAN_eV": -0.88}], "in_r²SCAN": {"bader_charge_without_and_with_the_hole_e": [0.05, -1.1], "species'_gain_of_bader_electrons_with_the_hole": 0.06, "range_of_the_like_atoms'_initial-state_shifts_from_this_one_eV": [0.0, 0.14], "correction_for_the_hole's_images_already_included_eV": 2.92}}], "agreement_of_the_functionals": {"shifts_whose_sign_they_agree_on": 6, "shifts_whose_sign_they_disagree_on": 0, "their_mean_span": "0.04 eV, or 4% of the shifts' mean size"}, "structure": {"about": "In Å, with z along the outward normal. The atoms with lines are numbered, and the rest of the species and the slab's nearest atoms follow.", "cell_ang": [[10.728, 0.0, 0.0], [0.593, 10.854, 0.0], [0.0, 0.0, 24.0]], "atoms": ["Ru1 0.00 0.00 0.00", "C2 1.99 0.46 0.77", "C3 -2.15 0.35 -0.25", "C4 -2.80 1.39 -1.11", "C5 2.81 -1.83 -0.16", "C6 -2.59 2.82 -0.65", "C -1.80 0.46 1.13", "C -1.84 -0.98 -0.66", "C -1.31 -1.69 0.46", "C -1.28 -0.80 1.57", "H -1.90 1.34 1.74", "H -2.43 1.28 -2.14", "H -3.87 1.19 -1.18", "H -3.02 2.99 0.34", "H -3.08 3.51 -1.34", "H -1.52 3.07 -0.59", "H -2.03 -1.38 -1.64", "H -1.00 -2.73 0.47", "H -0.93 -1.03 2.56", "C 2.13 -0.51 -0.28", "C 2.21 -2.94 -1.01", "C 1.62 0.10 -1.48", "C 1.17 1.42 -1.16", "C 1.40 1.64 0.23", "H 2.28 0.30 1.80", "H 3.87 -1.70 -0.42", "H 2.80 -2.13 0.89", "H 1.18 -3.13 -0.72", "H 2.78 -3.87 -0.91", "H 2.21 -2.68 -2.07", "H 1.67 -0.34 -2.46", "H 0.70 2.11 -1.85", "H 1.16 2.54 0.78", "H 2.00 3.30 -2.86", "H 0.27 0.67 -3.69", "H -0.06 -1.92 -2.59", "H 4.20 -1.86 -2.79", "H -1.40 3.58 -2.90", "H -1.81 -0.89 -3.92", "N -0.48 -2.41 -3.37", "H 0.13 4.24 -3.22", "H -0.91 -3.26 -3.04", "N 1.44 -1.12 -5.01", "H 4.15 -4.19 -3.33", "N 4.08 -1.18 -3.53", "N -0.69 3.77 -3.58", "N 0.46 1.26 -4.50", "N -5.93 2.63 -2.48", "H -6.52 1.99 -1.95", "N -4.57 0.83 -4.09", "N 2.16 4.09 -3.48", "Si 3.12 -1.42 -4.98", "H 1.65 6.18 -4.18", "Si -3.14 0.72 -5.14", "H 5.38 -5.17 -2.86", "N -2.18 2.14 -5.15", "H -6.14 3.59 -2.25"]}, "run_times": ["the ground state of a slab in VASP, in PBEsol and then r²SCAN and then HSE06, with its answer to a field (138 atoms): 821 s on 16 vCPUs (AMD EPYC).", "a core hole of a slab in VASP, in PBEsol and then r²SCAN and then HSE06, 6 runs (138 atoms): 387 to 583 s each on 16 vCPUs (AMD EPYC, Intel Xeon)."]}